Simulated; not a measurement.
{"material": "amorphous Ti₀.₈Ba₀.₂O₁.₈ on GaN", "family": "amorphous insulators on GaN and silicon carbide", "design": {"channel": "GaN", "host": "Ti", "guest": "Ba", "share": 0.2, "nitrogen": 0}, "what": "one periodic stack of amorphous Ti₀.₈Ba₀.₂O₁.₈ and GaN(0001), with two interfaces", "formula": "Ba8Ga120Ti32H18N120O81", "method": "Quenched from the melt with the learned potential PET-MAD, and partly relaxed in r²SCAN with the channel's inner planes held. The barriers use this stack's line-up, HSE06 edges for the channel, and dielectric-dependent PBE0 edges for the vibrating glass. The channel is two mirrored halves, whose backs are capped with hydrogen and face each other across a gap.", "check_against_measurements": {"summary": "Barriers for holes were compared with 18 photoemission values from three groups, mostly of simple oxides on GaN. A change of insulator within one group's values was 0.63 eV off, against 1.03 eV for predicting no change, but among the metal oxides alone it was hardly better than predicting no change. Barriers for electrons failed the same check (1.6 eV off, no better than no change), and oxynitrides, the interface's own dipole and the other properties are unchecked.", "properties": {"barrier for holes": {"bar": "missed, with an error in a change of 0.63 eV, where 0.5 was allowed and predicting no change gives 1.03", "least_change_taken_as_resolved": "0.65 eV"}}, "failed": {"barrier for electrons": "an error in a change of 1.63 eV, against a bar of 0.50 and 1.60 for predicting no change"}}, "known_limit": "Against 12 measured cases on GaN and SiC, ten of this method's conduction edges were within about 0.8 eV, as often high as low. MgO's was about 3 eV too low, and that of an oxide of Al and Ti 1.5 eV too high. So a change in the barrier for electrons between insulators was no better than predicting none.", "caveats": ["By our own rule, a cell is partly crystallised if its cations' strongest Bragg peak is over half a perfect crystal's. Glassy ones have 0.15 to 0.4 of it, and some lie between.", "The hybrid's gaps of these glasses can miss those of real films by about 2 eV either way. Silica's is 9.9 eV against a measured 8.9 (Afanas'ev and Stesmans, 2000), and MgO's barriers on GaN are 2.3 eV for holes and 0.1 for electrons, against a measured 1.2 and 2.8 (Supardan and colleagues, 2019)."], "against_photoemission": "This very pair wasn't compared. In the check's TiO₂ on GaN, the insulator's conduction edge over the channel's valence edge is 0.53 eV above one group's measured value, and the barrier for holes is 0.34 eV above one group's measured value. This design may miss by another amount.", "quench_ps": 13.8, "partly_crystallised": false, "strongest_bragg_peak_of_the_cations": 0.218, "barriers_ev": {"electrons": 1.374, "holes": 0.505}, "r2scan_gap_at_one_k_point_ev": 2.222, "largest_force_left_ev_angstrom": 0.032, "structure_from_learned_potential": {"lattice_angstrom": [[9.567, 5.524, 0.0], [-9.567, 5.524, 0.0], [0.0, 0.0, 47.552]], "sites_fractional": [["Ga", 0.994, 0.4996, 0.5911], ["Ga", 0.1676, 0.8331, 0.5902], ["Ga", 0.0035, 0.9979, 0.5891], ["Ga", 0.1624, 0.3269, 0.5906], ["Ga", 0.3346, 0.6708, 0.5904], ["Ga", 0.3297, 0.165, 0.5923], ["Ga", 0.4997, 0.4985, 0.583], ["Ga", 0.6663, 0.8327, 0.5898], ["Ga", 0.5085, 0.9998, 0.5918], ["Ga", 0.6686, 0.3374, 0.5915], ["Ga", 0.8367, 0.6708, 0.5899], ["Ga", 0.8333, 0.1674, 0.5826], ["N", 0.1652, 0.6631, 0.5772], ["N", 0.34, 0.0022, 0.5786], ["N", 0.1675, 0.1663, 0.5755], ["N", 0.3305, 0.4988, 0.578], ["N", 0.5008, 0.832, 0.5757], ["N", 0.4979, 0.3301, 0.5769], ["N", 0.6669, 0.6662, 0.5759], ["N", 0.8341, 0.9992, 0.5767], ["N", 0.6673, 0.1707, 0.5763], ["N", 0.8312, 0.5023, 0.5761], ["N", 0.0015, 0.8326, 0.5751], ["N", 0.001, 0.3356, 0.5762], ["Ga", 0.1661, 0.6663, 0.536], ["Ga", 0.3342, 0.0003, 0.5366], ["Ga", 0.1673, 0.1666, 0.5353], ["Ga", 0.3313, 0.5001, 0.5352], ["Ga", 0.4999, 0.8334, 0.5353], ["Ga", 0.4995, 0.3306, 0.5352], ["Ga", 0.6686, 0.6679, 0.5345], ["Ga", 0.8338, 0.9984, 0.5347], ["Ga", 0.6646, 0.167, 0.5349], ["Ga", 0.8332, 0.5004, 0.5356], ["Ga", 0.0005, 0.8329, 0.535], ["Ga", 0.0019, 0.3358, 0.5348], ["N", 0.0, 0.5, 0.522], ["N", 0.1667, 0.8333, 0.522], ["N", 0.0, 0.0, 0.522], ["N", 0.1667, 0.3333, 0.522], ["N", 0.3333, 0.6667, 0.522], ["N", 0.3333, 0.1667, 0.522], ["N", 0.5, 0.5, 0.522], ["N", 0.6667, 0.8333, 0.522], ["N", 0.5, 0.0, 0.522], ["N", 0.6667, 0.3333, 0.522], ["N", 0.8333, 0.6667, 0.522], ["N", 0.8333, 0.1667, 0.522], ["Ga", 0.0, 0.5, 0.4808], ["Ga", 0.1667, 0.8333, 0.4808], ["Ga", 0.0, 0.0, 0.4808], ["Ga", 0.1667, 0.3333, 0.4808], ["Ga", 0.3333, 0.6667, 0.4808], ["Ga", 0.3333, 0.1667, 0.4808], ["Ga", 0.5, 0.5, 0.4808], ["Ga", 0.6667, 0.8333, 0.4808], ["Ga", 0.5, 0.0, 0.4808], ["Ga", 0.6667, 0.3333, 0.4808], ["Ga", 0.8333, 0.6667, 0.4808], ["Ga", 0.8333, 0.1667, 0.4808], ["N", 0.1667, 0.6667, 0.4673], ["N", 0.3333, 1.0, 0.4673], ["N", 0.1667, 0.1667, 0.4673], ["N", 0.3333, 0.5, 0.4673], ["N", 0.5, 0.8333, 0.4673], ["N", 0.5, 0.3333, 0.4673], ["N", 0.6667, 0.6667, 0.4673], ["N", 0.8333, 1.0, 0.4673], ["N", 0.6667, 0.1667, 0.4673], ["N", 0.8333, 0.5, 0.4673], ["N", 0.0, 0.8333, 0.4673], ["N", 1.0, 0.3333, 0.4673], ["Ga", 0.1667, 0.6667, 0.4262], ["Ga", 0.3333, 1.0, 0.4262], ["Ga", 0.1667, 0.1667, 0.4262], ["Ga", 0.3333, 0.5, 0.4262], ["Ga", 0.5, 0.8333, 0.4262], ["Ga", 0.5, 0.3333, 0.4262], ["Ga", 0.6667, 0.6667, 0.4262], ["Ga", 0.8333, 1.0, 0.4262], ["Ga", 0.6667, 0.1667, 0.4262], ["Ga", 0.8333, 0.5, 0.4262], ["Ga", 0.0, 0.8333, 0.4262], ["Ga", 1.0, 0.3333, 0.4262], ["N", 0.0, 0.5, 0.4127], ["N", 0.1667, 0.8333, 0.4127], ["N", 0.0, 0.0, 0.4127], ["N", 0.1667, 0.3333, 0.4127], ["N", 0.3333, 0.6667, 0.4127], ["N", 0.3333, 0.1667, 0.4127], ["N", 0.5, 0.5, 0.4127], ["N", 0.6667, 0.8333, 0.4127], ["N", 0.5, 0.0, 0.4127], ["N", 0.6667, 0.3333, 0.4127], ["N", 0.8333, 0.6667, 0.4127], ["N", 0.8333, 0.1667, 0.4127], ["Ga", 0.0, 0.5, 0.3716], ["Ga", 0.1667, 0.8333, 0.3716], ["Ga", 0.0, 0.0, 0.3716], ["Ga", 0.1667, 0.3333, 0.3716], ["Ga", 0.3333, 0.6667, 0.3716], ["Ga", 0.3333, 0.1667, 0.3716], ["Ga", 0.5, 0.5, 0.3716], ["Ga", 0.6667, 0.8333, 0.3716], ["Ga", 0.5, 0.0, 0.3716], ["Ga", 0.6667, 0.3333, 0.3716], ["Ga", 0.8333, 0.6667, 0.3716], ["Ga", 0.8333, 0.1667, 0.3716], ["N", 0.1667, 0.6667, 0.3581], ["N", 0.3333, 1.0, 0.3581], ["N", 0.1667, 0.1667, 0.3581], ["N", 0.3333, 0.5, 0.3581], ["N", 0.5, 0.8333, 0.3581], ["N", 0.5, 0.3333, 0.3581], ["N", 0.6667, 0.6667, 0.3581], ["N", 0.8333, 1.0, 0.3581], ["N", 0.6667, 0.1667, 0.3581], ["N", 0.8333, 0.5, 0.3581], ["N", 0.0, 0.8333, 0.3581], ["N", 1.0, 0.3333, 0.3581], ["H", 0.3333, 1.0, 0.3367], ["H", 0.1667, 0.1667, 0.3367], ["H", 0.3333, 0.5, 0.3367], ["H", 0.5, 0.8333, 0.3367], ["H", 0.6667, 0.6667, 0.3367], ["H", 0.6667, 0.1667, 0.3367], ["H", 0.8333, 0.5, 0.3367], ["H", 0.0, 0.8333, 0.3367], ["H", 1.0, 0.3333, 0.3367], ["Ga", 0.9986, 0.5003, 0.0069], ["Ga", 0.166, 0.8354, 0.0005], ["Ga", 0.9971, 0.0005, 0.9975], ["Ga", 0.1727, 0.3397, 0.9979], ["Ga", 0.3343, 0.6676, 0.001], ["Ga", 0.3319, 0.1637, 0.9987], ["Ga", 0.502, 0.5033, 0.0019], ["Ga", 0.6625, 0.8326, 0.0004], ["Ga", 0.5025, 0.0016, 0.999], ["Ga", 0.6606, 0.3323, 0.9986], ["Ga", 0.833, 0.6723, 0.0018], ["Ga", 0.8304, 0.1712, 0.9999], ["N", 0.1656, 0.6676, 0.0138], ["N", 0.3358, 0.9993, 0.0134], ["N", 0.1646, 0.1688, 0.0117], ["N", 0.3332, 0.5018, 0.0143], ["N", 0.4986, 0.8353, 0.0143], ["N", 0.4952, 0.3317, 0.0134], ["N", 0.6662, 0.6696, 0.0154], ["N", 0.8324, 0.0032, 0.0118], ["N", 0.6645, 0.1701, 0.0138], ["N", 0.8304, 0.5001, 0.0128], ["N", 0.0, 0.8381, 0.0141], ["N", 0.0031, 0.3346, 0.0131], ["Ga", 0.1684, 0.6687, 0.0554], ["Ga", 0.3346, 0.0005, 0.0542], ["Ga", 0.1666, 0.1668, 0.0534], ["Ga", 0.3331, 0.4998, 0.0548], ["Ga", 0.5004, 0.8343, 0.0547], ["Ga", 0.4988, 0.3324, 0.0543], ["Ga", 0.6661, 0.6673, 0.0554], ["Ga", 0.8338, 0.0, 0.0538], ["Ga", 0.6657, 0.1667, 0.0544], ["Ga", 0.8308, 0.4995, 0.0551], ["Ga", 0.0004, 0.835, 0.0546], ["Ga", 0.0009, 0.3316, 0.055], ["N", 0.0, 0.5, 0.0681], ["N", 0.1667, 0.8333, 0.0681], ["N", 0.0, 0.0, 0.0681], ["N", 0.1667, 0.3333, 0.0681], ["N", 0.3333, 0.6667, 0.0681], ["N", 0.3333, 0.1667, 0.0681], ["N", 0.5, 0.5, 0.0681], ["N", 0.6667, 0.8333, 0.0681], ["N", 0.5, 0.0, 0.0681], ["N", 0.6667, 0.3333, 0.0681], ["N", 0.8333, 0.6667, 0.0681], ["N", 0.8333, 0.1667, 0.0681], ["Ga", 0.0, 0.5, 0.1092], ["Ga", 0.1667, 0.8333, 0.1092], ["Ga", 0.0, 0.0, 0.1092], ["Ga", 0.1667, 0.3333, 0.1092], ["Ga", 0.3333, 0.6667, 0.1092], ["Ga", 0.3333, 0.1667, 0.1092], ["Ga", 0.5, 0.5, 0.1092], ["Ga", 0.6667, 0.8333, 0.1092], ["Ga", 0.5, 0.0, 0.1092], ["Ga", 0.6667, 0.3333, 0.1092], ["Ga", 0.8333, 0.6667, 0.1092], ["Ga", 0.8333, 0.1667, 0.1092], ["N", 0.1667, 0.6667, 0.1227], ["N", 0.3333, 1.0, 0.1227], ["N", 0.1667, 0.1667, 0.1227], ["N", 0.3333, 0.5, 0.1227], ["N", 0.5, 0.8333, 0.1227], ["N", 0.5, 0.3333, 0.1227], ["N", 0.6667, 0.6667, 0.1227], ["N", 0.8333, 1.0, 0.1227], ["N", 0.6667, 0.1667, 0.1227], ["N", 0.8333, 0.5, 0.1227], ["N", 0.0, 0.8333, 0.1227], ["N", 1.0, 0.3333, 0.1227], ["Ga", 0.1667, 0.6667, 0.1639], ["Ga", 0.3333, 1.0, 0.1639], ["Ga", 0.1667, 0.1667, 0.1639], ["Ga", 0.3333, 0.5, 0.1639], ["Ga", 0.5, 0.8333, 0.1639], ["Ga", 0.5, 0.3333, 0.1639], ["Ga", 0.6667, 0.6667, 0.1639], ["Ga", 0.8333, 1.0, 0.1639], ["Ga", 0.6667, 0.1667, 0.1639], ["Ga", 0.8333, 0.5, 0.1639], ["Ga", 0.0, 0.8333, 0.1639], ["Ga", 1.0, 0.3333, 0.1639], ["N", 0.0, 0.5, 0.1773], ["N", 0.1667, 0.8333, 0.1773], ["N", 0.0, 0.0, 0.1773], ["N", 0.1667, 0.3333, 0.1773], ["N", 0.3333, 0.6667, 0.1773], ["N", 0.3333, 0.1667, 0.1773], ["N", 0.5, 0.5, 0.1773], ["N", 0.6667, 0.8333, 0.1773], ["N", 0.5, 0.0, 0.1773], ["N", 0.6667, 0.3333, 0.1773], ["N", 0.8333, 0.6667, 0.1773], ["N", 0.8333, 0.1667, 0.1773], ["Ga", 0.0, 0.5, 0.2185], ["Ga", 0.1667, 0.8333, 0.2185], ["Ga", 0.0, 0.0, 0.2185], ["Ga", 0.1667, 0.3333, 0.2185], ["Ga", 0.3333, 0.6667, 0.2185], ["Ga", 0.3333, 0.1667, 0.2185], ["Ga", 0.5, 0.5, 0.2185], ["Ga", 0.6667, 0.8333, 0.2185], ["Ga", 0.5, 0.0, 0.2185], ["Ga", 0.6667, 0.3333, 0.2185], ["Ga", 0.8333, 0.6667, 0.2185], ["Ga", 0.8333, 0.1667, 0.2185], ["N", 0.1667, 0.6667, 0.2319], ["N", 0.3333, 1.0, 0.2319], ["N", 0.1667, 0.1667, 0.2319], ["N", 0.3333, 0.5, 0.2319], ["N", 0.5, 0.8333, 0.2319], ["N", 0.5, 0.3333, 0.2319], ["N", 0.6667, 0.6667, 0.2319], ["N", 0.8333, 1.0, 0.2319], ["N", 0.6667, 0.1667, 0.2319], ["N", 0.8333, 0.5, 0.2319], ["N", 0.0, 0.8333, 0.2319], ["N", 1.0, 0.3333, 0.2319], ["H", 0.3333, 1.0, 0.2534], ["H", 0.1667, 0.1667, 0.2534], ["H", 0.3333, 0.5, 0.2534], ["H", 0.5, 0.8333, 0.2534], ["H", 0.6667, 0.6667, 0.2534], ["H", 0.6667, 0.1667, 0.2534], ["H", 0.8333, 0.5, 0.2534], ["H", 0.0, 0.8333, 0.2534], ["H", 1.0, 0.3333, 0.2534], ["Ti", 0.1455, 0.1593, 0.6481], ["O", 0.3316, 0.356, 0.7474], ["O", 0.4774, 0.7647, 0.865], ["O", 0.2376, 0.4791, 0.7161], ["Ti", 0.5114, 0.8235, 0.6482], ["O", 0.057, 0.6208, 0.88], ["O", 0.7962, 0.3866, 0.6802], ["O", 0.6398, 0.8179, 0.9618], ["O", 0.6329, 0.3382, 0.9611], ["O", 0.0585, 0.6676, 0.8225], ["O", 0.8, 0.8301, 0.9175], ["Ba", 0.4797, 0.2582, 0.6747], ["O", 0.6055, 0.0786, 0.8635], ["O", 0.7776, 0.5855, 0.8178], ["Ti", 0.5887, 0.3577, 0.9256], ["O", 0.4905, 0.6551, 0.9217], ["Ba", 0.8706, 0.6194, 0.7203], ["O", 0.5059, 0.2803, 0.8874], ["Ti", 0.0249, 0.825, 0.6511], ["O", 0.2007, 0.3859, 0.9597], ["O", 0.5769, 0.995, 0.6268], ["O", 0.594, 0.1939, 0.7828], ["O", 0.8063, 0.7504, 0.7779], ["Ba", 0.7355, 0.0499, 0.8171], ["O", 0.5345, 0.6498, 0.7715], ["Ti", 0.6839, 0.6846, 0.9416], ["O", 0.728, 0.9611, 0.7679], ["O", 0.6657, 0.5329, 0.6664], ["O", 0.4418, 0.5526, 0.8238], ["O", 0.5347, 0.8194, 0.7275], ["Ti", 0.2076, 0.7204, 0.7884], ["O", 0.3072, 0.7754, 0.7563], ["Ti", 0.9406, 0.745, 0.801], ["O", 0.1305, 0.2972, 0.6283], ["Ti", 0.2932, 0.2625, 0.8934], ["Ti", 0.1894, 0.7941, 0.8925], ["O", 0.5112, 0.5312, 0.9638], ["O", 0.2458, 0.726, 0.7055], ["O", 0.4573, 0.0555, 0.7276], ["Ti", 0.6401, 0.6477, 0.8033], ["O", 0.6656, 0.346, 0.6293], ["O", 0.6622, 0.808, 0.6278], ["O", 0.5675, 0.3462, 0.7304], ["Ti", 0.6946, 0.1153, 0.9359], ["O", 0.886, 0.4054, 0.81], ["O", 0.3551, 0.6946, 0.6293], ["Ti", 0.6501, 0.2599, 0.8693], ["O", 0.8247, 0.2162, 0.963], ["O", 0.0148, 0.4998, 0.7343], ["O", 0.7331, 0.1647, 0.7286], ["Ti", 0.1976, 0.2806, 0.7171], ["O", 0.6848, 0.5398, 0.9167], ["Ba", 0.7936, 0.7073, 0.8704], ["O", 0.3346, 0.7967, 0.9125], ["O", 0.4065, 0.336, 0.9283], ["Ti", 0.9379, 0.0138, 0.9142], ["O", 0.6944, 0.7847, 0.827], ["Ti", 0.8468, 0.1058, 0.7432], ["Ti", 0.8176, 0.4936, 0.6512], ["Ti", 0.0072, 0.516, 0.8439], ["O", 0.1679, 0.504, 0.8426], ["O", 0.2626, 0.4077, 0.9007], ["O", 0.8616, 0.8184, 0.6788], ["O", 0.1227, 0.9829, 0.6737], ["Ti", 0.1555, 0.9784, 0.9442], ["O", 0.6195, 0.3026, 0.834], ["Ti", 0.2021, 0.5964, 0.7348], ["O", 0.0034, 0.2132, 0.7197], ["O", 0.9747, 0.1089, 0.6704], ["O", 0.8408, 0.6896, 0.6284], ["O", 0.3152, 0.905, 0.867], ["Ti", 0.6035, 0.2106, 0.7453], ["O", 0.1396, 0.0924, 0.7222], ["Ti", 0.4194, 0.881, 0.7152], ["O", 0.3068, 0.1146, 0.9614], ["Ti", 0.9474, 0.4102, 0.7714], ["O", 0.1411, 0.83, 0.9629], ["O", 0.1495, 0.5346, 0.7789], ["O", 0.0243, 0.9911, 0.6266], ["O", 0.9326, 0.2405, 0.7725], ["O", 0.4907, 0.9259, 0.679], ["Ba", 0.225, 0.3381, 0.8], ["O", 0.57, 0.4414, 0.7853], ["Ba", 0.7652, 0.1479, 0.672], ["O", 0.1527, 0.8216, 0.628], ["Ba", 0.01, 0.3972, 0.915], ["O", 0.3123, 0.1859, 0.63], ["O", 0.5384, 0.9977, 0.9606], ["Ti", 0.7043, 0.7078, 0.6587], ["O", 0.5967, 0.9509, 0.9126], ["Ti", 0.6945, 0.382, 0.8007], ["O", 0.014, 0.8876, 0.8268], ["O", 0.9527, 0.4709, 0.6284], ["Ba", 0.1523, 0.5318, 0.6648], ["Ti", 0.4768, 0.7977, 0.9396], ["O", 0.8659, 0.1238, 0.9177], ["O", 0.1079, 0.881, 0.9088], ["Ti", 0.3603, 0.4719, 0.9379], ["Ti", 0.3611, 0.6433, 0.8379], ["O", 0.2337, 0.1956, 0.8566], ["O", 0.8074, 0.6858, 0.9647], ["O", 0.3521, 0.7635, 0.8136], ["O", 0.6885, 0.2499, 0.9144], ["O", 0.1459, 0.1269, 0.9126], ["Ti", 0.522, 0.4706, 0.7492], ["O", 0.0037, 0.1382, 0.8226], ["O", 0.7874, 0.4128, 0.7624], ["O", 0.3366, 0.6792, 0.9626], ["O", 0.0057, 0.9971, 0.9578], ["O", 0.8314, 0.9387, 0.7236], ["Ti", 0.9866, 0.0049, 0.6982], ["Ti", 0.4767, 0.91, 0.8811], ["O", 0.062, 0.7516, 0.7741], ["O", 0.6404, 0.6247, 0.7277], ["O", 0.9804, 0.6593, 0.6696], ["O", 0.2541, 0.2827, 0.6805], ["Ti", 0.6593, 0.7918, 0.7463], ["Ti", 0.0564, 0.0526, 0.8457], ["O", 0.8453, 0.3784, 0.8666], ["O", 0.5562, 0.722, 0.6727], ["O", 0.9338, 0.9916, 0.8751]]}, "structure_after_r2scan": {"lattice_angstrom": [[9.567, 5.524, 0.0], [-9.567, 5.524, 0.0], [0.0, 0.0, 47.552]], "sites_fractional": [["Ga", 0.9953, 0.4997, 0.5912], ["Ga", 0.1683, 0.8338, 0.5905], ["Ga", 0.0041, 0.998, 0.5891], ["Ga", 0.1627, 0.3266, 0.591], ["Ga", 0.3348, 0.6706, 0.5909], ["Ga", 0.3304, 0.1656, 0.5925], ["Ga", 0.5, 0.499, 0.5836], ["Ga", 0.6665, 0.8331, 0.5902], ["Ga", 0.5088, 0.9997, 0.5922], ["Ga", 0.6695, 0.3383, 0.5916], ["Ga", 0.8373, 0.671, 0.59], ["Ga", 0.8335, 0.1676, 0.5838], ["N", 0.1662, 0.6641, 0.5773], ["N", 0.3405, 0.0026, 0.5785], ["N", 0.1681, 0.1665, 0.5756], ["N", 0.3308, 0.4989, 0.5779], ["N", 0.5011, 0.8318, 0.5759], ["N", 0.4987, 0.3309, 0.5769], ["N", 0.6675, 0.6668, 0.5761], ["N", 0.8343, 0.9995, 0.5768], ["N", 0.6678, 0.1707, 0.5765], ["N", 0.8325, 0.5028, 0.5761], ["N", 0.0023, 0.8328, 0.5751], ["N", 0.0012, 0.3352, 0.5763], ["Ga", 0.1662, 0.6665, 0.5362], ["Ga", 0.3344, 0.0005, 0.5369], ["Ga", 0.1674, 0.1667, 0.5355], ["Ga", 0.3312, 0.5001, 0.5355], ["Ga", 0.4998, 0.8334, 0.5356], ["Ga", 0.4995, 0.3307, 0.5354], ["Ga", 0.6687, 0.668, 0.5349], ["Ga", 0.8338, 0.9987, 0.535], ["Ga", 0.6648, 0.167, 0.5353], ["Ga", 0.8334, 0.5006, 0.5358], ["Ga", 0.0007, 0.8329, 0.5351], ["Ga", 0.0016, 0.3355, 0.5351], ["N", 0.0, 0.5, 0.522], ["N", 0.1667, 0.8333, 0.522], ["N", 0.0, 0.0, 0.522], ["N", 0.1667, 0.3333, 0.522], ["N", 0.3333, 0.6667, 0.522], ["N", 0.3333, 0.1667, 0.522], ["N", 0.5, 0.5, 0.522], ["N", 0.6667, 0.8333, 0.522], ["N", 0.5, 0.0, 0.522], ["N", 0.6667, 0.3333, 0.522], ["N", 0.8333, 0.6667, 0.522], ["N", 0.8333, 0.1667, 0.522], ["Ga", 0.0, 0.5, 0.4808], ["Ga", 0.1667, 0.8333, 0.4808], ["Ga", 0.0, 0.0, 0.4808], ["Ga", 0.1667, 0.3333, 0.4808], ["Ga", 0.3333, 0.6667, 0.4808], ["Ga", 0.3333, 0.1667, 0.4808], ["Ga", 0.5, 0.5, 0.4808], ["Ga", 0.6667, 0.8333, 0.4808], ["Ga", 0.5, 0.0, 0.4808], ["Ga", 0.6667, 0.3333, 0.4808], ["Ga", 0.8333, 0.6667, 0.4808], ["Ga", 0.8333, 0.1667, 0.4808], ["N", 0.1667, 0.6667, 0.4673], ["N", 0.3333, 1.0, 0.4673], ["N", 0.1667, 0.1667, 0.4673], ["N", 0.3333, 0.5, 0.4673], ["N", 0.5, 0.8333, 0.4673], ["N", 0.5, 0.3333, 0.4673], ["N", 0.6667, 0.6667, 0.4673], ["N", 0.8333, 1.0, 0.4673], ["N", 0.6667, 0.1667, 0.4673], ["N", 0.8333, 0.5, 0.4673], ["N", 0.0, 0.8333, 0.4673], ["N", 1.0, 0.3333, 0.4673], ["Ga", 0.1667, 0.6667, 0.4262], ["Ga", 0.3333, 1.0, 0.4262], ["Ga", 0.1667, 0.1667, 0.4262], ["Ga", 0.3333, 0.5, 0.4262], ["Ga", 0.5, 0.8333, 0.4262], ["Ga", 0.5, 0.3333, 0.4262], ["Ga", 0.6667, 0.6667, 0.4262], ["Ga", 0.8333, 1.0, 0.4262], ["Ga", 0.6667, 0.1667, 0.4262], ["Ga", 0.8333, 0.5, 0.4262], ["Ga", 0.0, 0.8333, 0.4262], ["Ga", 1.0, 0.3333, 0.4262], ["N", 0.0, 0.5, 0.4127], ["N", 0.1667, 0.8333, 0.4127], ["N", 0.0, 0.0, 0.4127], ["N", 0.1667, 0.3333, 0.4127], ["N", 0.3333, 0.6667, 0.4127], ["N", 0.3333, 0.1667, 0.4127], ["N", 0.5, 0.5, 0.4127], ["N", 0.6667, 0.8333, 0.4127], ["N", 0.5, 0.0, 0.4127], ["N", 0.6667, 0.3333, 0.4127], ["N", 0.8333, 0.6667, 0.4127], ["N", 0.8333, 0.1667, 0.4127], ["Ga", 0.0, 0.5, 0.3716], ["Ga", 0.1667, 0.8333, 0.3716], ["Ga", 0.0, 0.0, 0.3716], ["Ga", 0.1667, 0.3333, 0.3716], ["Ga", 0.3333, 0.6667, 0.3716], ["Ga", 0.3333, 0.1667, 0.3716], ["Ga", 0.5, 0.5, 0.3716], ["Ga", 0.6667, 0.8333, 0.3716], ["Ga", 0.5, 0.0, 0.3716], ["Ga", 0.6667, 0.3333, 0.3716], ["Ga", 0.8333, 0.6667, 0.3716], ["Ga", 0.8333, 0.1667, 0.3716], ["N", 0.1667, 0.6667, 0.3581], ["N", 0.3333, 1.0, 0.3581], ["N", 0.1667, 0.1667, 0.3581], ["N", 0.3333, 0.5, 0.3581], ["N", 0.5, 0.8333, 0.3581], ["N", 0.5, 0.3333, 0.3581], ["N", 0.6667, 0.6667, 0.3581], ["N", 0.8333, 1.0, 0.3581], ["N", 0.6667, 0.1667, 0.3581], ["N", 0.8333, 0.5, 0.3581], ["N", 0.0, 0.8333, 0.3581], ["N", 1.0, 0.3333, 0.3581], ["H", 0.3333, 1.0, 0.3367], ["H", 0.1667, 0.1667, 0.3367], ["H", 0.3333, 0.5, 0.3367], ["H", 0.5, 0.8333, 0.3367], ["H", 0.6667, 0.6667, 0.3367], ["H", 0.6667, 0.1667, 0.3367], ["H", 0.8333, 0.5, 0.3367], ["H", 0.0, 0.8333, 0.3367], ["H", 1.0, 0.3333, 0.3367], ["Ga", 0.9992, 0.5, 0.0069], ["Ga", 0.1662, 0.8334, 0.0006], ["Ga", 0.9976, 0.9991, 0.9975], ["Ga", 0.1735, 0.3393, 0.9976], ["Ga", 0.3347, 0.668, 0.0015], ["Ga", 0.3313, 0.1607, 0.9987], ["Ga", 0.5018, 0.5015, 0.0018], ["Ga", 0.6626, 0.8308, 0.0002], ["Ga", 0.504, 0.0002, 0.9989], ["Ga", 0.6607, 0.3307, 0.9988], ["Ga", 0.8335, 0.6711, 0.0015], ["Ga", 0.8313, 0.1704, 0.9994], ["N", 0.1658, 0.6666, 0.0144], ["N", 0.3365, 0.9973, 0.0134], ["N", 0.165, 0.1679, 0.0115], ["N", 0.3337, 0.5012, 0.0142], ["N", 0.5005, 0.8348, 0.0145], ["N", 0.4949, 0.3298, 0.0134], ["N", 0.6666, 0.6683, 0.0152], ["N", 0.8327, 0.002, 0.0117], ["N", 0.6659, 0.1691, 0.0137], ["N", 0.8305, 0.499, 0.0129], ["N", 0.0002, 0.837, 0.0141], ["N", 0.0038, 0.334, 0.0129], ["Ga", 0.1683, 0.6686, 0.0555], ["Ga", 0.3348, 0.0002, 0.0541], ["Ga", 0.1665, 0.1667, 0.0532], ["Ga", 0.3331, 0.4997, 0.0547], ["Ga", 0.5007, 0.8345, 0.0547], ["Ga", 0.4986, 0.3321, 0.0542], ["Ga", 0.6662, 0.6673, 0.0552], ["Ga", 0.8336, 0.9998, 0.0535], ["Ga", 0.6658, 0.1665, 0.0542], ["Ga", 0.8307, 0.4995, 0.055], ["Ga", 0.0002, 0.8347, 0.0545], ["Ga", 0.001, 0.3313, 0.0548], ["N", 0.0, 0.5, 0.0681], ["N", 0.1667, 0.8333, 0.0681], ["N", 0.0, 0.0, 0.0681], ["N", 0.1667, 0.3333, 0.0681], ["N", 0.3333, 0.6667, 0.0681], ["N", 0.3333, 0.1667, 0.0681], ["N", 0.5, 0.5, 0.0681], ["N", 0.6667, 0.8333, 0.0681], ["N", 0.5, 0.0, 0.0681], ["N", 0.6667, 0.3333, 0.0681], ["N", 0.8333, 0.6667, 0.0681], ["N", 0.8333, 0.1667, 0.0681], ["Ga", 0.0, 0.5, 0.1092], ["Ga", 0.1667, 0.8333, 0.1092], ["Ga", 0.0, 0.0, 0.1092], ["Ga", 0.1667, 0.3333, 0.1092], ["Ga", 0.3333, 0.6667, 0.1092], ["Ga", 0.3333, 0.1667, 0.1092], ["Ga", 0.5, 0.5, 0.1092], ["Ga", 0.6667, 0.8333, 0.1092], ["Ga", 0.5, 0.0, 0.1092], ["Ga", 0.6667, 0.3333, 0.1092], ["Ga", 0.8333, 0.6667, 0.1092], ["Ga", 0.8333, 0.1667, 0.1092], ["N", 0.1667, 0.6667, 0.1227], ["N", 0.3333, 1.0, 0.1227], ["N", 0.1667, 0.1667, 0.1227], ["N", 0.3333, 0.5, 0.1227], ["N", 0.5, 0.8333, 0.1227], ["N", 0.5, 0.3333, 0.1227], ["N", 0.6667, 0.6667, 0.1227], ["N", 0.8333, 1.0, 0.1227], ["N", 0.6667, 0.1667, 0.1227], ["N", 0.8333, 0.5, 0.1227], ["N", 0.0, 0.8333, 0.1227], ["N", 1.0, 0.3333, 0.1227], ["Ga", 0.1667, 0.6667, 0.1639], ["Ga", 0.3333, 1.0, 0.1639], ["Ga", 0.1667, 0.1667, 0.1639], ["Ga", 0.3333, 0.5, 0.1639], ["Ga", 0.5, 0.8333, 0.1639], ["Ga", 0.5, 0.3333, 0.1639], ["Ga", 0.6667, 0.6667, 0.1639], ["Ga", 0.8333, 1.0, 0.1639], ["Ga", 0.6667, 0.1667, 0.1639], ["Ga", 0.8333, 0.5, 0.1639], ["Ga", 0.0, 0.8333, 0.1639], ["Ga", 1.0, 0.3333, 0.1639], ["N", 0.0, 0.5, 0.1773], ["N", 0.1667, 0.8333, 0.1773], ["N", 0.0, 0.0, 0.1773], ["N", 0.1667, 0.3333, 0.1773], ["N", 0.3333, 0.6667, 0.1773], ["N", 0.3333, 0.1667, 0.1773], ["N", 0.5, 0.5, 0.1773], ["N", 0.6667, 0.8333, 0.1773], ["N", 0.5, 0.0, 0.1773], ["N", 0.6667, 0.3333, 0.1773], ["N", 0.8333, 0.6667, 0.1773], ["N", 0.8333, 0.1667, 0.1773], ["Ga", 0.0, 0.5, 0.2185], ["Ga", 0.1667, 0.8333, 0.2185], ["Ga", 0.0, 0.0, 0.2185], ["Ga", 0.1667, 0.3333, 0.2185], ["Ga", 0.3333, 0.6667, 0.2185], ["Ga", 0.3333, 0.1667, 0.2185], ["Ga", 0.5, 0.5, 0.2185], ["Ga", 0.6667, 0.8333, 0.2185], ["Ga", 0.5, 0.0, 0.2185], ["Ga", 0.6667, 0.3333, 0.2185], ["Ga", 0.8333, 0.6667, 0.2185], ["Ga", 0.8333, 0.1667, 0.2185], ["N", 0.1667, 0.6667, 0.2319], ["N", 0.3333, 1.0, 0.2319], ["N", 0.1667, 0.1667, 0.2319], ["N", 0.3333, 0.5, 0.2319], ["N", 0.5, 0.8333, 0.2319], ["N", 0.5, 0.3333, 0.2319], ["N", 0.6667, 0.6667, 0.2319], ["N", 0.8333, 1.0, 0.2319], ["N", 0.6667, 0.1667, 0.2319], ["N", 0.8333, 0.5, 0.2319], ["N", 0.0, 0.8333, 0.2319], ["N", 1.0, 0.3333, 0.2319], ["H", 0.3333, 1.0, 0.2534], ["H", 0.1667, 0.1667, 0.2534], ["H", 0.3333, 0.5, 0.2534], ["H", 0.5, 0.8333, 0.2534], ["H", 0.6667, 0.6667, 0.2534], ["H", 0.6667, 0.1667, 0.2534], ["H", 0.8333, 0.5, 0.2534], ["H", 0.0, 0.8333, 0.2534], ["H", 1.0, 0.3333, 0.2534], ["Ti", 0.1442, 0.1557, 0.6487], ["O", 0.3317, 0.3476, 0.7479], ["O", 0.4713, 0.7546, 0.8652], ["O", 0.2315, 0.4677, 0.7174], ["Ti", 0.5102, 0.8192, 0.6486], ["O", 0.0514, 0.6088, 0.8792], ["O", 0.8034, 0.3876, 0.6801], ["O", 0.6381, 0.8088, 0.9617], ["O", 0.6326, 0.3293, 0.9612], ["O", 0.0558, 0.655, 0.8221], ["O", 0.7971, 0.8181, 0.9172], ["Ba", 0.4848, 0.263, 0.674], ["O", 0.6003, 0.0667, 0.8629], ["O", 0.7761, 0.5758, 0.8178], ["Ti", 0.587, 0.3462, 0.9257], ["O", 0.4829, 0.6437, 0.9225], ["Ba", 0.8701, 0.6141, 0.7203], ["O", 0.4991, 0.2626, 0.888], ["Ti", 0.0266, 0.8291, 0.6511], ["O", 0.2017, 0.3814, 0.9592], ["O", 0.5755, 0.9929, 0.6271], ["O", 0.5906, 0.1848, 0.7834], ["O", 0.803, 0.7419, 0.7784], ["Ba", 0.7365, 0.0343, 0.8185], ["O", 0.5329, 0.6418, 0.7723], ["Ti", 0.6806, 0.6739, 0.9417], ["O", 0.7285, 0.9538, 0.7685], ["O", 0.6737, 0.535, 0.6675], ["O", 0.438, 0.5423, 0.8242], ["O", 0.5319, 0.8105, 0.7283], ["Ti", 0.2044, 0.7105, 0.7886], ["O", 0.3039, 0.7681, 0.7564], ["Ti", 0.9382, 0.7345, 0.8009], ["O", 0.1329, 0.2988, 0.6286], ["Ti", 0.2967, 0.2463, 0.8934], ["Ti", 0.1827, 0.7805, 0.8929], ["O", 0.5106, 0.5217, 0.9638], ["O", 0.2459, 0.7156, 0.7052], ["O", 0.4556, 0.0464, 0.7284], ["Ti", 0.6383, 0.6372, 0.8043], ["O", 0.669, 0.3503, 0.6293], ["O", 0.663, 0.8082, 0.6281], ["O", 0.567, 0.3386, 0.7303], ["Ti", 0.696, 0.1075, 0.9356], ["O", 0.8813, 0.3924, 0.8098], ["O", 0.3533, 0.689, 0.6296], ["Ti", 0.6476, 0.2474, 0.8693], ["O", 0.8278, 0.2113, 0.9624], ["O", 0.0103, 0.4907, 0.7343], ["O", 0.7326, 0.1599, 0.7292], ["Ti", 0.1981, 0.2725, 0.7179], ["O", 0.6763, 0.5284, 0.9164], ["Ba", 0.8042, 0.6966, 0.8707], ["O", 0.3294, 0.7863, 0.9126], ["O", 0.404, 0.3198, 0.9292], ["Ti", 0.9365, 0.0001, 0.914], ["O", 0.6938, 0.7718, 0.8285], ["Ti", 0.8432, 0.0966, 0.7437], ["Ti", 0.8253, 0.4971, 0.6515], ["Ti", 0.0029, 0.5019, 0.8434], ["O", 0.1624, 0.4878, 0.8429], ["O", 0.2671, 0.3935, 0.9], ["O", 0.8638, 0.8219, 0.6783], ["O", 0.1244, 0.9895, 0.6733], ["Ti", 0.1512, 0.9677, 0.9445], ["O", 0.6156, 0.2968, 0.8349], ["Ti", 0.1982, 0.5888, 0.7351], ["O", 0.9995, 0.198, 0.7184], ["O", 0.9723, 0.1086, 0.6692], ["O", 0.842, 0.6893, 0.6283], ["O", 0.3084, 0.895, 0.8675], ["Ti", 0.6001, 0.2016, 0.7458], ["O", 0.1382, 0.0844, 0.723], ["Ti", 0.4173, 0.8712, 0.7158], ["O", 0.3017, 0.1036, 0.9619], ["Ti", 0.9447, 0.4011, 0.7709], ["O", 0.1361, 0.8188, 0.9631], ["O", 0.1456, 0.5255, 0.7788], ["O", 0.0223, 0.9897, 0.6264], ["O", 0.9367, 0.2336, 0.772], ["O", 0.4934, 0.9193, 0.6797], ["Ba", 0.2257, 0.3274, 0.8003], ["O", 0.567, 0.4319, 0.7858], ["Ba", 0.7631, 0.1456, 0.6722], ["O", 0.1559, 0.8281, 0.6281], ["Ba", 0.0156, 0.3804, 0.9126], ["O", 0.313, 0.1865, 0.63], ["O", 0.5422, 0.9936, 0.9609], ["Ti", 0.7062, 0.7069, 0.6588], ["O", 0.5914, 0.9418, 0.9126], ["Ti", 0.6917, 0.3707, 0.8009], ["O", 0.0126, 0.8757, 0.8272], ["O", 0.9589, 0.4731, 0.6285], ["Ba", 0.1547, 0.514, 0.6653], ["Ti", 0.4749, 0.7915, 0.9399], ["O", 0.8632, 0.1096, 0.9175], ["O", 0.0976, 0.8635, 0.9092], ["Ti", 0.3602, 0.4587, 0.937], ["Ti", 0.3554, 0.6304, 0.8385], ["O", 0.2351, 0.1823, 0.8568], ["O", 0.8064, 0.6755, 0.9642], ["O", 0.3475, 0.7494, 0.8139], ["O", 0.6892, 0.2414, 0.9139], ["O", 0.1464, 0.1125, 0.9128], ["Ti", 0.5224, 0.4623, 0.7497], ["O", 0.0051, 0.1289, 0.8234], ["O", 0.7841, 0.4059, 0.7629], ["O", 0.3354, 0.6858, 0.9637], ["O", 0.0027, 0.9872, 0.958], ["O", 0.8283, 0.9322, 0.7238], ["Ti", 0.9839, 0.0076, 0.6988], ["Ti", 0.4698, 0.8994, 0.8811], ["O", 0.0582, 0.7411, 0.7738], ["O", 0.6399, 0.6179, 0.7283], ["O", 0.9815, 0.662, 0.6694], ["O", 0.2534, 0.2799, 0.6811], ["Ti", 0.6565, 0.7816, 0.7473], ["Ti", 0.058, 0.0417, 0.8459], ["O", 0.8441, 0.3614, 0.8661], ["O", 0.5531, 0.7127, 0.6724], ["O", 0.9331, 0.9794, 0.875]]}, "definitions": "The barrier for holes is the channel's valence edge less the insulator's, and that for electrons is the insulator's conduction edge less the channel's. By our own rule, the glass's valence edge passes over one filled level for every 20 anions, which in oxides usually puts it 0.2 to 0.7 eV under the highest, and with nitrogen can put it further. Its conduction edge passes over up to as many empty levels that are spread over fewer than ten atoms.", "run_times": ["r²SCAN and HSE06 on the channel's crystal (4 atoms): 11 s on 16 vCPUs (Intel Xeon).", "melt, quench and vibrations of the glass with PET-MAD, 6 runs (98 atoms): 1,739 to 1,841 s each on 4 vCPUs (AMD EPYC).", "r²SCAN relaxation of the glass in the DFT code, 6 runs (98 atoms): 158 to 396 s each on 16 vCPUs (AMD EPYC).", "levels of the glass in the DFT code, once with HSE06 and twice with dielectric-dependent PBE0, 6 runs (98 atoms): 265 to 451 s each on 16 vCPUs (AMD EPYC, Intel Xeon).", "melt and quench of the insulator on the channel with PET-MAD, 10 runs (289 atoms): 745 to 2,217 s each on 16 vCPUs (AMD EPYC, Intel Xeon).", "r²SCAN relaxation of the stack in the DFT code, 10 runs (379 atoms): 471 to 1,445 s each on 16 vCPUs (AMD EPYC)."]}